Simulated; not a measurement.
{"formula": "Sr11Os4O24", "space_group": "C2/c", "property": "refractive index and optical absorption", "method": {"name": "r²SCAN by independent particles, moved to HSE06's gap, without excitons, local fields, phonons or spin–orbit coupling", "program": "dft", "known_error": "We have no test on magnets, and in our tests on 54 other crystals with direct gaps over 1.2 eV, it missed the refractive index measured below the gap by 3% on average."}, "notes": ["Spin–orbit coupling, which is left out, may change the gap and this spectrum.", "The onsets share the error of HSE06's gap. In our one test on a magnet of a 4d or 5d metal HSE06's gap was about 2 eV wider than the measured one, and in 44 magnetic insulators of 3d metals it missed by 0.7 eV on average.", "The remaining notes are on the crystal's structure and ground state.", "The ground state's band edges weren't searched for again with spin–orbit coupling, so its gap with that may be too wide. The ground state's two gaps alone don't show whether spin–orbit coupling has inverted the bands.", "The magnetic orders were compared without spin–orbit coupling, which is strong on Os, and can change which is lowest.", "r²SCAN can choose the wrong magnetic order, or give one to a crystal that really has none."], "caution": "Some of these results are doubtful; see the notes after them.", "values": {"refractive_index_at_long_wavelengths": 2.43, "electronic_permittivity": 5.93, "refractive_index_at_589_nm": 2.26, "refractive_index_at_589_nm_by_polarisation": {"at 3° from a": 2.09, "along b": 2.29, "nearly perpendicular to the ab plane": 2.37}, "birefringence_at_long_wavelengths": 0.066, "birefringence_at_589_nm": 0.277, "abbe_number": null, "onset_of_direct_absorption_at_1_per_μm_eV": 1.35, "onset_above_band_gap_eV": 0.05, "onset_of_direct_absorption_at_10_per_μm_eV": 1.5, "direct_absorption_at_589_nm_per_μm": 2.3, "efficiency_of_an_ideal_solar_cell_0.5_μm_thick_by_direct_absorption_percent": 30.5}, "structure": {"cell": {"a": 16.53, "b": 16.03, "c": 11.689, "beta": 134.98}, "sites": [["Sr", "4e", 0, 0.1121, 0.25], ["Sr", "4e", 0, 0.6383, 0.25], ["Sr", "4e", 0, 0.8766, 0.25], ["Sr", "8f", 0.0238, 0.2809, 0.4876], ["Sr", "8f", 0.2049, 0.1372, 0.1922], ["Sr", "8f", 0.2135, 0.469, 0.4395], ["Sr", "8f", 0.237, 0.1127, 0.7821], ["Os", "4a", 0, 0, 0], ["Os", "4b", 0, 0.5, 0], ["Os", "4c", 0.25, 0.25, 0], ["Os", "4d", 0.25, 0.25, 0.5], ["O", "8f", 0.0128, 0.1176, 0.537], ["O", "8f", 0.075, 0.4161, 0.1534], ["O", "8f", 0.0973, 0.4759, 0.9709], ["O", "8f", 0.1042, 0.4213, 0.6672], ["O", "8f", 0.116, 0.0027, 0.5039], ["O", "8f", 0.1205, 0.0181, 0.239], ["O", "8f", 0.1234, 0.2262, 0.2766], ["O", "8f", 0.1325, 0.2687, 0.0037], ["O", "8f", 0.1376, 0.2529, 0.7724], ["O", "8f", 0.1723, 0.334, 0.4983], ["O", "8f", 0.1872, 0.1712, 0.5414], ["O", "8f", 0.2255, 0.1326, 0.9886]], "relaxed_in": "r²SCAN", "starting_structure": "a measured one from the Crystallography Open Database"}, "ground_state": {"method": "r²SCAN", "program": "dft", "energy_above_hull_meV_per_atom": 0, "magnetic_order": "antiferromagnetic"}, "notes_on_the_results": {"notes": ["Every transition is moved up by 1.06 eV, which makes the least direct gap 1.32 eV, as in HSE06. The band gap in HSE06 is 1.30 eV, and without phonons nothing is absorbed between the two.", "The transition across r²SCAN's least direct gap, at Γ, is forbidden or nearly so: its Kane energy 2|p|²/m is under 0.01 eV. The first transition at that point whose mean Kane energy is 1 eV or more lies 2.63 eV higher.", "The polarisations' onsets lie close together: their spread, from where one reaches 1 per μm to where all do, is 0.01 eV.", "Up to 8 eV, the mean ε₂, smoothed by 0.1 eV, has peaks of 5.6 at 1.6 eV, 1.4 at 2.4 eV and 7.0 at 4.3 eV.", "Light of 589 nm lies above the direct gap, so the index there is the real part of a complex one, which we haven't tested and which can change fast with the wavelength. The mean index rises by 0.3804 from 656 to 486 nm, for an Abbe number of 3.3, which doesn't count, since the crystal absorbs at or near those wavelengths.", "Sunlight (AM1.5G) offers 35.9 mA/cm² above the band gap of 1.30 eV, of which a film 500 nm thick on a mirror, with no reflection at its front, absorbs 33.1. With only the radiative loss of a perfect absorber with that gap, a film's efficiency would be 30.5%. That is as uncertain as the absorption near the edge.", "The shift exceeds the gap that it corrects, so the strength of the absorption near the edge is uncertain. Where that absorption is strong, the index is uncertain too, even at long wavelengths. In a magnet one shift for all transitions is crude, and those within an ion's own shell, which colour many such crystals, are missing. If p, d or f levels of Os form a band edge, spin–orbit coupling mixes them, which can brighten a weak or forbidden transition, though not one that parity forbids.", "HSE06 can hold up moments and open a false gap in a compound of a 4d or 5d metal that is really a metal, as many ruthenates and molybdates are.", "The remaining notes are on the crystal's structure and ground state.", "The crystal's structure is within 0.1 Å of space group I4_1/a.", "Without a U, the gap in r²SCAN of a compound with moments on an open d shell can be several times too narrow."]}, "run_times": {"this_property": ["HSE06 single point with band energies (78 atoms, 4 k-points, bands at 2 k-points, spin-polarised): 3.3 min on 32 vCPUs (Intel Xeon).", "r²SCAN single point with independent-particle optics (78 atoms, 48 k-points, 700 bands, k·p interpolation between the k-points, spin-polarised): 17 min on 16 vCPUs (Intel Xeon).", "r²SCAN single point with independent-particle optics (78 atoms, 48 k-points, 1 k-point for the optics, 239 empty bands, spin-polarised): 19 min on 16 vCPUs (Intel Xeon).", "Together these used 11 vCPU-hours."]}}